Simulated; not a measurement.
{"formula": "Ag2InF5", "space_group": "Cmcm", "property": "relaxed structure and formation energy", "method": {"name": "r²SCAN", "program": "dft", "known_error": "On oxides and halides in our tests, it missed measured formation enthalpies by 0.07 eV per atom and volumes by 1% on average. Its competing phases and elements may have used any of our builds. Put on one zero, their energies agreed within 0.13 meV per atom in nine of ten, but about one magnetic run in fifty ended in another state."}, "notes": ["The hull is built from a list of measured and predicted phases of these elements, in the same method. Most of those were relaxed by a learned potential and then loosely by DFT, which in a few left the potential's cell as it was.", "In our tests the cohesive energies of 22 transition metals missed by 0.4 eV per atom on average, and a compound carries its elements' errors in proportion.", "A label such as F1 counts that element's sites, in the structure's order.", "The formation energy is relative to fcc Ag, tetragonal In and F₂ molecules.", "r²SCAN puts Cu's and Ag's filled d levels too high, so such a compound's gap is typically 1 to 2 eV too narrow, and can close."], "structure": {"cell": {"a": 4.228, "b": 12.565, "c": 10.418}, "sites": [["Ag", "8f", 0, 0.1264, 0.1054], ["In", "4c", 0, 0.827, 0.25], ["F", "4c", 0, 0.3081, 0.25], ["F", "8f", 0, 0.058, 0.6122], ["F", "8f", 0, 0.2901, 0.6091]], "relaxed_in": "r²SCAN", "before_relaxation": {"source": "a calculated one from the Alexandria database", "space_group": "Cmcm", "cell": {"a": 4.265, "b": 12.442, "c": 11.408}, "sites": [["Ag", "8f", 0, 0.1381, 0.0721], ["In", "4c", 0, 0.8373, 0.25], ["F", "4c", 0, 0.3166, 0.25], ["F", "8f", 0, 0.0466, 0.6194], ["F", "8f", 0, 0.2787, 0.614]]}}, "values": {"formation_energy_eV_per_atom": -1.949, "energy_above_hull_meV_per_atom": 59, "cohesive_energy_eV_per_atom": 3.52, "band_gap_eV": 1.57, "gap_is_direct": false, "least_direct_gap_eV": 1.71, "density_g_per_cm3": 5.11, "volume_Å3_per_atom": 17.29, "magnetic_order": "none", "dimensions_of_bonding": 3, "is_polar": false, "nearest_neighbours_Å": {"In–F": 2.04, "Ag–F": 2.32}, "neighbours": {"Ag": "5 F (4 at 2.32 to 2.42 and 1 at 2.74 Å) and 1 Ag at 3.01 Å [1 more F at 3.04 Å]", "In": "6 F (2 at 2.04, 2 at 2.08 and 2 at 2.13 Å) [InF₆ octahedron, angles 85 to 95°]", "F1": "2 In at 2.13 Å (167° apart) and 2 Ag at 2.74 Å", "F2": "1 In at 2.04 Å and 2 Ag at 2.32 and 2.42 Å", "F3": "1 In at 2.08 Å and 2 Ag at 2.36 Å"}, "shortest_distances_of_other_pairs_Å": {"Ag–In": 3.62}, "lowest_mixture_of_other_formulas": [{"formula": "Ag3InF6", "space_group": "P2_1/c", "share_of_atoms": 0.833, "formation_energy_eV_per_atom": -1.826, "structure_is_from": "the Materials Project"}, {"formula": "InF3", "space_group": "R-3c", "share_of_atoms": 0.167, "formation_energy_eV_per_atom": -2.804, "structure_is_from": "the Materials Project"}], "energy_above_that_mixture_meV_per_atom": 39}, "notes_on_the_results": {"notes": ["DFT reaches this structure both by itself and after a learned potential has taken the relaxation's first steps. No distortion of lower symmetry was looked for, except any that an order of spins or orbitals brings, so the crystal may be unstable against one.", "Through its 5 F, Ag shares edges with 1 Ag and 2 In, and corners with 3 Ag (Ag–F–Ag 67 to 127°) and 2 In. Through its 6 F, In shares edges with 4 Ag, and corners with 4 Ag and 2 In (In–F–In 167°).", "The crystal lies 59 meV per atom above another structure of this formula, one from Alexandria in space group Pnma. That structure has a formation energy of −2.009 eV per atom and 13.3 Å³ per atom, and is listed with 32 atoms in its primitive cell. On its own mesh of k-points, that structure's gap is 1.4 eV in r²SCAN.", "No moments survive from a start with parallel spins.", "The band gap is indirect, from the zone-boundary point k = (0.5, 0.5, 0) to Γ. The least direct gap lies at Γ. Here k is in the reciprocal axes of the conventional cell."]}, "run_times": {"relaxation_and_ground_state": ["The learned potential PET-MAD, first guess at the structure, which DFT may not use (16 atoms): 18 s on 4 vCPUs (Intel Xeon).", "r²SCAN single point, 3 runs (16 atoms): from 23 s (48 k-points, spin-polarised) to 36 s (40 k-points, spin-polarised) on 4 vCPUs (AMD EPYC), summing to 87 s.", "r²SCAN relaxation, 4 runs (16 atoms): from 13 s (24 k-points, 4 steps) to 43 s (40 k-points, 12 steps) on 4 vCPUs (AMD EPYC), summing to 93 s.", "r²SCAN single point with band energies (16 atoms, 48 k-points, bands at 51 k-points): 10 s on 16 vCPUs (AMD EPYC).", "r²SCAN single point with band energies (16 atoms, 48 k-points, bands at 18 k-points): 15 s on 4 vCPUs (AMD EPYC).", "Together these used 17 vCPU-minutes."]}}